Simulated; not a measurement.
{"formula": "La4PCl5", "space_group": "C2/m", "property": "relaxed structure and formation energy", "method": {"name": "r²SCAN+rVV10", "program": "dft"}, "notes": ["The hull is built from a list of measured and predicted phases of these elements, in the same method. Most of those were relaxed by a learned potential and then loosely by DFT, which in a few left the potential's cell as it was.", "The states at the Fermi level are averaged over about 0.1 eV.", "A label such as La1 counts that element's sites, in the structure's order.", "The formation energy is relative to double hcp La, black P (measured enthalpies usually start from red P or else from white P, which lies higher) and Cl₂ molecules.", "Our list of phases has no other structure of this formula, so none was compared."], "values": {"formation_energy_eV_per_atom": -2.326, "energy_above_hull_meV_per_atom": 27, "cohesive_energy_eV_per_atom": 5.03, "band_gap_eV": 0.0, "states_at_fermi_level_per_eV_per_atom": 0.37, "unenhanced_sommerfeld_coefficient_mJ_per_K2_per_mol_of_atoms": 0.87, "density_g_per_cm3": 4.28, "volume_Å3_per_atom": 29.6, "magnetic_order": "none", "dimensions_of_bonding": 3, "is_polar": false, "nearest_neighbours_Å": {"La–P": 2.76, "La–Cl": 2.9}, "neighbours": {"La1": "1 P at 2.76 Å and 5 Cl (2 at 2.90, 2 at 2.99 and 1 at 3.05 Å) [LaPCl₅ octahedron, angles 79 to 94°]", "La2": "2 P at 2.83 Å and 4 Cl (1 at 2.95, 1 at 2.99 and 2 at 3.02 Å) [LaP₂Cl₄ octahedron, angles 85 to 94°]", "P": "6 La (2 at 2.76 and 4 at 2.83 Å)", "Cl1": "4 La at 3.02 Å", "Cl2": "4 La (3 at 2.99 and 1 at 3.05 Å)", "Cl3": "3 La (2 at 2.90 and 1 at 2.95 Å)"}, "shortest_distances_of_other_pairs_Å": {"La–La": 3.86}, "lowest_mixture_of_other_formulas": [{"formula": "La3PCl3", "space_group": "I4_132", "share_of_atoms": 0.7, "formation_energy_eV_per_atom": -2.262, "structure_is_by_analogy": true}, {"formula": "LaCl3", "space_group": "P6_3/m", "share_of_atoms": 0.2, "formation_energy_eV_per_atom": -2.871, "structure_is_from": "the Materials Project"}, {"formula": "LaCl", "space_group": "P6_3/mmc", "share_of_atoms": 0.1, "formation_energy_eV_per_atom": -1.954, "structure_is_by_analogy": true}], "energy_above_that_mixture_meV_per_atom": 27}, "structure": {"cell": {"a": 18.236, "b": 4.139, "c": 8.26, "beta": 108.28}, "sites": [["La", "4i", 0.1596, 0, 0.1048], ["La", "4i", 0.5039, 0, 0.2365], ["P", "2a", 0, 0, 0], ["Cl", "2c", 0, 0, 0.5], ["Cl", "4i", 0.3319, 0, 0.1496], ["Cl", "4i", 0.326, 0, 0.6416]], "relaxed_in": "r²SCAN+rVV10", "before_relaxation": {"source": "a calculated one from the Open Quantum Materials Database", "space_group": "C2/m", "cell": {"a": 18.272, "b": 4.109, "c": 8.417, "beta": 105.35}, "sites": [["La", "4i", 0.1571, 0, 0.0968], ["La", "4i", 0.4996, 0, 0.2308], ["P", "2a", 0, 0, 0], ["Cl", "2c", 0, 0, 0.5], ["Cl", "4i", 0.3293, 0, 0.1499], ["Cl", "4i", 0.3332, 0, 0.6568]]}}, "notes_on_the_results": {"notes": ["DFT reaches this structure both by itself and after a learned potential has taken the relaxation's first steps. No distortion of lower symmetry was looked for, except any that an order of spins or orbitals brings, so the crystal may be unstable against one.", "Through its 1 P and 5 Cl, La1 shares edges with 8 La, and corners with 2 La (La–P/Cl–La 173 to 180°). Through its 2 P and 4 Cl, La2 shares edges with 8 La, and corners with 5 La (La–P/Cl–La 173 to 180°).", "No lower state came from starting with parallel spins."], "on_the_method": {"known_error": "On compounds with a large volume per atom in our tests, it missed measured formation enthalpies by 0.06 eV per atom and volumes by 1.7% on average. Its competing phases and elements may have used any of our builds. Put on one zero, their energies agreed within 0.13 meV per atom in nine of ten, but about one magnetic run in fifty ended in another state."}}, "run_times": {"relaxation_and_ground_state": ["The learned potential PET-MAD, first guess at the structure, which DFT may not use (10 atoms): 10 s on 4 vCPUs (Intel Xeon).", "r²SCAN+rVV10 single point, 3 runs (10 atoms): from 15 s to 23 s (both of those: 36 k-points, spin-polarised) on 4 vCPUs (Intel Xeon), summing to 53 s.", "r²SCAN+rVV10 single point, 3 runs (10 atoms): from 12 s (80 k-points, spin-polarised, light settings) to 18 s (405 k-points) on 16 vCPUs (Intel Xeon), summing to 44 s.", "r²SCAN+rVV10 relaxation, 2 runs (10 atoms): 15 s (60 k-points, 6 steps) and 26 s (135 k-points, 7 steps) on 16 vCPUs (Intel Xeon).", "r²SCAN+rVV10 single point with band energies (10 atoms, 160 k-points, bands at 225 k-points): 13 s on 16 vCPUs (Intel Xeon).", "Together these used 30 vCPU-minutes."]}}